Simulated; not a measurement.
{"formula": "KGdMgSe3", "space_group": "Cmcm", "property": "electric field gradients and quadrupole couplings", "method": {"name": "r²SCAN+rVV10", "program": "dft", "known_error": "In our tests on 74 crystals, none a known magnet or with a U, 83 quadrupole couplings lay typically 10% from the measured ones, but small ones can be far off, and in four salts with nearly degenerate d orbitals Fe's Mössbauer splittings were mostly 1.6 to 3 times too large."}, "notes": ["The gradients are for atoms at rest. Vzz is the tensor's principal value of largest size. A coupling is the size of eQVzz/h, for the isotope's tabulated quadrupole moment Q (Stone, IAEA, INDC(NDS)-0833, 2021). A site's number counts its element's sites in the structure's order.", "Spin–orbit coupling is left out, which can move the gradients at and beside Gd. In our tests it moved some heavy elements' by next to nothing, and Bi's in Bi₂Se₃ by over half.", "The gradient at Gd is less sure than the known error says: in our tests on three metals, Gd's was 0.4 to 1.6 times the measured one.", "The gradients are those of the magnetic state, whose order, uneven filling of the orbitals or slight distortion can give a site a gradient or an asymmetry that the structure's symmetry forbids. Where it makes a site's atoms differ, the largest is given. An NQR line leaves out the hyperfine field of that order, which would split it.", "The remaining notes are on the crystal's structure and ground state.", "The gap in r²SCAN+rVV10 is typically 20 to 30% too narrow, by our tests.", "r²SCAN+rVV10 can choose the wrong magnetic order, or give one to a crystal that really has none."], "caution": "Some of these results are doubtful; see the notes after them.", "values": {"sites": {"K": {"Vzz_1e21_V_per_m2": -0.117, "asymmetry": 0.98, "isotope": "39K", "quadrupole_coupling_size_MHz": 0.171, "highest_NQR_line_MHz": 0.098}, "Gd": {"Vzz_1e21_V_per_m2": 10.1, "asymmetry": 0.36, "isotope": "155Gd", "quadrupole_coupling_size_MHz": 309, "highest_NQR_line_MHz": 158}, "Mg": {"Vzz_1e21_V_per_m2": -1.17, "asymmetry": 0.02, "Vzz_axis": "along c", "isotope": "25Mg", "quadrupole_coupling_size_MHz": 5.61, "highest_NQR_line_MHz": 1.68}, "Se1": {"Vzz_1e21_V_per_m2": 3.12, "asymmetry": 0.01}, "Se2": {"Vzz_1e21_V_per_m2": 5.94, "asymmetry": 0.07}}}, "structure": {"cell": {"a": 4.232, "b": 14.442, "c": 11.182}, "sites": [["K", "4c", 0, 0.2555, 0.25], ["Gd", "4a", 0, 0, 0], ["Mg", "4c", 0, 0.5365, 0.25], ["Se", "4c", 0, 0.9335, 0.25], ["Se", "8f", 0, 0.3707, 0.5597]], "relaxed_in": "r²SCAN+rVV10", "starting_structure": "a calculated one from the Alexandria database"}, "ground_state": {"method": "r²SCAN+rVV10", "program": "dft", "energy_above_hull_meV_per_atom": 67, "magnetic_order": "antiferromagnetic"}, "notes_on_the_results": {"notes": ["Where the asymmetry is near 1, Vzz's sign and axis say little."]}, "run_times": {"this_property": ["r²SCAN+rVV10 single point with electric field gradients (24 atoms, 72 k-points, spin-polarised): 85 s on 16 vCPUs (Intel Xeon)."]}}